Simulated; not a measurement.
{"material": "amorphous Ge₀.₉Sm₀.₁O₁.₉₅ on GaN", "family": "amorphous insulators on GaN and silicon carbide", "design": {"channel": "GaN", "host": "Ge", "guest": "Sm", "share": 0.1, "nitrogen": 0}, "what": "one periodic stack of amorphous Ge₀.₉Sm₀.₁O₁.₉₅ and GaN(0001), with two interfaces", "formula": "Ga120Sm4Ge36H18N120O87", "method": "Quenched from the melt with the learned potential PET-MAD, and partly relaxed in r²SCAN (our DFT code) with the channel's inner planes held. The barriers use this stack's line-up, HSE06 edges for the channel, and dielectric-dependent PBE0 edges for the vibrating glass. The channel is two mirrored halves, whose backs are capped with hydrogen and face each other across a gap.", "check_against_measurements": {"summary": "Barriers for holes were compared with 18 photoemission values from three groups, mostly of simple oxides on GaN. A change of insulator within one group's values was 0.63 eV off, against 1.03 eV for predicting no change, but among the metal oxides alone it was hardly better than predicting no change. Barriers for electrons failed the same check (1.6 eV off, no better than no change), and oxynitrides, the interface's own dipole and the other properties are unchecked.", "properties": {"barrier for holes": {"bar": "missed, with an error in a change of 0.63 eV, where 0.5 was allowed and predicting no change gives 1.03", "least_change_taken_as_resolved": "0.65 eV"}}, "failed": {"barrier for electrons": "an error in a change of 1.63 eV, against a bar of 0.50 and 1.60 for predicting no change"}}, "known_limit": "Against 12 measured cases on GaN and SiC, ten of this method's conduction edges were within about 0.8 eV, as often high as low. MgO's was about 3 eV too low, and that of an oxide of Al and Ti 1.5 eV too high. So a change in the barrier for electrons between insulators was no better than predicting none. Where our DFT code holds a lanthanide's 4f shell in the core, it uses pslibrary's PAW files with an added f projector. That projector was set by agreement with VASP, so a repeat in VASP isn't wholly independent.", "caveats": ["The learned potential treated Sm as Y. DFT has Sm with its 4f shell in the core, so the edges leave out any 4f levels.", "By our own rule, a cell is partly crystallised if its cations' strongest Bragg peak is over half a perfect crystal's. Glassy ones have 0.15 to 0.4 of it, and some lie between.", "The hybrid's gaps of these glasses can miss those of real films by about 2 eV either way. Silica's is 9.9 eV against a measured 8.9 (Afanas'ev and Stesmans, 2000), and MgO's barriers on GaN are 2.3 eV for holes and 0.1 for electrons, against a measured 1.2 and 2.8 (Supardan and colleagues, 2019)."], "quench_ps": 14.1, "partly_crystallised": false, "strongest_bragg_peak_of_the_cations": 0.19, "barriers_ev": {"electrons": 1.043, "holes": 2.091}, "r2scan_gap_at_one_k_point_ev": 2.062, "largest_force_left_ev_angstrom": 0.142, "structure_from_learned_potential": {"lattice_angstrom": [[9.567, 5.524, 0.0], [-9.567, 5.524, 0.0], [0.0, 0.0, 47.783]], "sites_fractional": [["Ga", 0.9937, 0.4972, 0.5877], ["Ga", 0.1614, 0.8287, 0.5881], ["Ga", 0.0026, 0.0021, 0.5873], ["Ga", 0.1646, 0.3326, 0.5859], ["Ga", 0.3353, 0.6655, 0.5877], ["Ga", 0.3329, 0.1665, 0.5868], ["Ga", 0.5024, 0.4981, 0.5845], ["Ga", 0.6634, 0.8361, 0.5861], ["Ga", 0.4939, 0.9991, 0.5872], ["Ga", 0.6568, 0.3279, 0.5869], ["Ga", 0.8274, 0.6709, 0.5853], ["Ga", 0.8313, 0.1638, 0.5876], ["N", 0.1638, 0.6616, 0.5753], ["N", 0.325, 0.9962, 0.5737], ["N", 0.167, 0.1675, 0.5736], ["N", 0.3333, 0.4973, 0.5736], ["N", 0.4958, 0.8347, 0.5732], ["N", 0.4959, 0.3277, 0.5717], ["N", 0.6638, 0.6706, 0.572], ["N", 0.8352, 1.0, 0.574], ["N", 0.6648, 0.1636, 0.5738], ["N", 0.8279, 0.5001, 0.5755], ["N", 0.9976, 0.833, 0.5733], ["N", 0.9973, 0.3343, 0.5737], ["Ga", 0.1666, 0.6662, 0.5335], ["Ga", 0.3323, 0.9996, 0.5331], ["Ga", 0.167, 0.1665, 0.5328], ["Ga", 0.3334, 0.4999, 0.5327], ["Ga", 0.4994, 0.8337, 0.5328], ["Ga", 0.4993, 0.3321, 0.5319], ["Ga", 0.6666, 0.6676, 0.5319], ["Ga", 0.8338, 1.0, 0.5331], ["Ga", 0.6664, 0.1657, 0.5331], ["Ga", 0.8326, 0.4997, 0.5333], ["Ga", 0.0005, 0.834, 0.5327], ["Ga", 0.9994, 0.3332, 0.5329], ["N", 0.0, 0.5, 0.5194], ["N", 0.1667, 0.8333, 0.5194], ["N", 0.0, 0.0, 0.5194], ["N", 0.1667, 0.3333, 0.5194], ["N", 0.3333, 0.6667, 0.5194], ["N", 0.3333, 0.1667, 0.5194], ["N", 0.5, 0.5, 0.5194], ["N", 0.6667, 0.8333, 0.5194], ["N", 0.5, 0.0, 0.5194], ["N", 0.6667, 0.3333, 0.5194], ["N", 0.8333, 0.6667, 0.5194], ["N", 0.8333, 0.1667, 0.5194], ["Ga", 0.0, 0.5, 0.4785], ["Ga", 0.1667, 0.8333, 0.4785], ["Ga", 0.0, 0.0, 0.4785], ["Ga", 0.1667, 0.3333, 0.4785], ["Ga", 0.3333, 0.6667, 0.4785], ["Ga", 0.3333, 0.1667, 0.4785], ["Ga", 0.5, 0.5, 0.4785], ["Ga", 0.6667, 0.8333, 0.4785], ["Ga", 0.5, 0.0, 0.4785], ["Ga", 0.6667, 0.3333, 0.4785], ["Ga", 0.8333, 0.6667, 0.4785], ["Ga", 0.8333, 0.1667, 0.4785], ["N", 0.1667, 0.6667, 0.4651], ["N", 0.3333, 1.0, 0.4651], ["N", 0.1667, 0.1667, 0.4651], ["N", 0.3333, 0.5, 0.4651], ["N", 0.5, 0.8333, 0.4651], ["N", 0.5, 0.3333, 0.4651], ["N", 0.6667, 0.6667, 0.4651], ["N", 0.8333, 1.0, 0.4651], ["N", 0.6667, 0.1667, 0.4651], ["N", 0.8333, 0.5, 0.4651], ["N", 0.0, 0.8333, 0.4651], ["N", 1.0, 0.3333, 0.4651], ["Ga", 0.1667, 0.6667, 0.4241], ["Ga", 0.3333, 1.0, 0.4241], ["Ga", 0.1667, 0.1667, 0.4241], ["Ga", 0.3333, 0.5, 0.4241], ["Ga", 0.5, 0.8333, 0.4241], ["Ga", 0.5, 0.3333, 0.4241], ["Ga", 0.6667, 0.6667, 0.4241], ["Ga", 0.8333, 1.0, 0.4241], ["Ga", 0.6667, 0.1667, 0.4241], ["Ga", 0.8333, 0.5, 0.4241], ["Ga", 0.0, 0.8333, 0.4241], ["Ga", 1.0, 0.3333, 0.4241], ["N", 0.0, 0.5, 0.4107], ["N", 0.1667, 0.8333, 0.4107], ["N", 0.0, 0.0, 0.4107], ["N", 0.1667, 0.3333, 0.4107], ["N", 0.3333, 0.6667, 0.4107], ["N", 0.3333, 0.1667, 0.4107], ["N", 0.5, 0.5, 0.4107], ["N", 0.6667, 0.8333, 0.4107], ["N", 0.5, 0.0, 0.4107], ["N", 0.6667, 0.3333, 0.4107], ["N", 0.8333, 0.6667, 0.4107], ["N", 0.8333, 0.1667, 0.4107], ["Ga", 0.0, 0.5, 0.3698], ["Ga", 0.1667, 0.8333, 0.3698], ["Ga", 0.0, 0.0, 0.3698], ["Ga", 0.1667, 0.3333, 0.3698], ["Ga", 0.3333, 0.6667, 0.3698], ["Ga", 0.3333, 0.1667, 0.3698], ["Ga", 0.5, 0.5, 0.3698], ["Ga", 0.6667, 0.8333, 0.3698], ["Ga", 0.5, 0.0, 0.3698], ["Ga", 0.6667, 0.3333, 0.3698], ["Ga", 0.8333, 0.6667, 0.3698], ["Ga", 0.8333, 0.1667, 0.3698], ["N", 0.1667, 0.6667, 0.3564], ["N", 0.3333, 1.0, 0.3564], ["N", 0.1667, 0.1667, 0.3564], ["N", 0.3333, 0.5, 0.3564], ["N", 0.5, 0.8333, 0.3564], ["N", 0.5, 0.3333, 0.3564], ["N", 0.6667, 0.6667, 0.3564], ["N", 0.8333, 1.0, 0.3564], ["N", 0.6667, 0.1667, 0.3564], ["N", 0.8333, 0.5, 0.3564], ["N", 0.0, 0.8333, 0.3564], ["N", 1.0, 0.3333, 0.3564], ["H", 0.3333, 1.0, 0.335], ["H", 0.1667, 0.1667, 0.335], ["H", 0.3333, 0.5, 0.335], ["H", 0.5, 0.8333, 0.335], ["H", 0.6667, 0.6667, 0.335], ["H", 0.6667, 0.1667, 0.335], ["H", 0.8333, 0.5, 0.335], ["H", 0.0, 0.8333, 0.335], ["H", 1.0, 0.3333, 0.335], ["Ga", 0.0057, 0.5136, 0.9998], ["Ga", 0.178, 0.84, 0.0007], ["Ga", 0.0043, 0.9993, 0.0021], ["Ga", 0.1681, 0.3355, 0.0021], ["Ga", 0.3399, 0.6702, 0.9979], ["Ga", 0.3384, 0.1664, 0.0007], ["Ga", 0.501, 0.4993, 0.0008], ["Ga", 0.6702, 0.8386, 0.0007], ["Ga", 0.503, 0.0064, 0.9993], ["Ga", 0.6797, 0.3367, 0.9952], ["Ga", 0.8251, 0.6654, 0.9998], ["Ga", 0.8387, 0.1681, 0.0005], ["N", 0.1756, 0.6726, 0.0132], ["N", 0.3376, 0.0041, 0.0151], ["N", 0.1704, 0.1688, 0.0145], ["N", 0.3345, 0.5021, 0.0136], ["N", 0.5019, 0.8383, 0.0127], ["N", 0.5104, 0.3343, 0.0121], ["N", 0.663, 0.668, 0.0142], ["N", 0.8386, 0.0022, 0.0146], ["N", 0.6735, 0.1711, 0.0123], ["N", 0.8338, 0.5035, 0.013], ["N", 0.0017, 0.8295, 0.0125], ["N", 0.0037, 0.3425, 0.013], ["Ga", 0.1683, 0.6673, 0.054], ["Ga", 0.3341, 0.0006, 0.0549], ["Ga", 0.1676, 0.1669, 0.0548], ["Ga", 0.3338, 0.501, 0.0543], ["Ga", 0.4998, 0.834, 0.0537], ["Ga", 0.5027, 0.3333, 0.0533], ["Ga", 0.6662, 0.6667, 0.0545], ["Ga", 0.8337, 0.0002, 0.0547], ["Ga", 0.6673, 0.1679, 0.0534], ["Ga", 0.8324, 0.4995, 0.0537], ["Ga", 0.0001, 0.832, 0.0539], ["Ga", 0.0003, 0.3348, 0.0541], ["N", 0.0, 0.5, 0.0677], ["N", 0.1667, 0.8333, 0.0677], ["N", 0.0, 0.0, 0.0677], ["N", 0.1667, 0.3333, 0.0677], ["N", 0.3333, 0.6667, 0.0677], ["N", 0.3333, 0.1667, 0.0677], ["N", 0.5, 0.5, 0.0677], ["N", 0.6667, 0.8333, 0.0677], ["N", 0.5, 0.0, 0.0677], ["N", 0.6667, 0.3333, 0.0677], ["N", 0.8333, 0.6667, 0.0677], ["N", 0.8333, 0.1667, 0.0677], ["Ga", 0.0, 0.5, 0.1087], ["Ga", 0.1667, 0.8333, 0.1087], ["Ga", 0.0, 0.0, 0.1087], ["Ga", 0.1667, 0.3333, 0.1087], ["Ga", 0.3333, 0.6667, 0.1087], ["Ga", 0.3333, 0.1667, 0.1087], ["Ga", 0.5, 0.5, 0.1087], ["Ga", 0.6667, 0.8333, 0.1087], ["Ga", 0.5, 0.0, 0.1087], ["Ga", 0.6667, 0.3333, 0.1087], ["Ga", 0.8333, 0.6667, 0.1087], ["Ga", 0.8333, 0.1667, 0.1087], ["N", 0.1667, 0.6667, 0.1221], ["N", 0.3333, 1.0, 0.1221], ["N", 0.1667, 0.1667, 0.1221], ["N", 0.3333, 0.5, 0.1221], ["N", 0.5, 0.8333, 0.1221], ["N", 0.5, 0.3333, 0.1221], ["N", 0.6667, 0.6667, 0.1221], ["N", 0.8333, 1.0, 0.1221], ["N", 0.6667, 0.1667, 0.1221], ["N", 0.8333, 0.5, 0.1221], ["N", 0.0, 0.8333, 0.1221], ["N", 1.0, 0.3333, 0.1221], ["Ga", 0.1667, 0.6667, 0.1631], ["Ga", 0.3333, 1.0, 0.1631], ["Ga", 0.1667, 0.1667, 0.1631], ["Ga", 0.3333, 0.5, 0.1631], ["Ga", 0.5, 0.8333, 0.1631], ["Ga", 0.5, 0.3333, 0.1631], ["Ga", 0.6667, 0.6667, 0.1631], ["Ga", 0.8333, 1.0, 0.1631], ["Ga", 0.6667, 0.1667, 0.1631], ["Ga", 0.8333, 0.5, 0.1631], ["Ga", 0.0, 0.8333, 0.1631], ["Ga", 1.0, 0.3333, 0.1631], ["N", 0.0, 0.5, 0.1765], ["N", 0.1667, 0.8333, 0.1765], ["N", 0.0, 0.0, 0.1765], ["N", 0.1667, 0.3333, 0.1765], ["N", 0.3333, 0.6667, 0.1765], ["N", 0.3333, 0.1667, 0.1765], ["N", 0.5, 0.5, 0.1765], ["N", 0.6667, 0.8333, 0.1765], ["N", 0.5, 0.0, 0.1765], ["N", 0.6667, 0.3333, 0.1765], ["N", 0.8333, 0.6667, 0.1765], ["N", 0.8333, 0.1667, 0.1765], ["Ga", 0.0, 0.5, 0.2174], ["Ga", 0.1667, 0.8333, 0.2174], ["Ga", 0.0, 0.0, 0.2174], ["Ga", 0.1667, 0.3333, 0.2174], ["Ga", 0.3333, 0.6667, 0.2174], ["Ga", 0.3333, 0.1667, 0.2174], ["Ga", 0.5, 0.5, 0.2174], ["Ga", 0.6667, 0.8333, 0.2174], ["Ga", 0.5, 0.0, 0.2174], ["Ga", 0.6667, 0.3333, 0.2174], ["Ga", 0.8333, 0.6667, 0.2174], ["Ga", 0.8333, 0.1667, 0.2174], ["N", 0.1667, 0.6667, 0.2308], ["N", 0.3333, 1.0, 0.2308], ["N", 0.1667, 0.1667, 0.2308], ["N", 0.3333, 0.5, 0.2308], ["N", 0.5, 0.8333, 0.2308], ["N", 0.5, 0.3333, 0.2308], ["N", 0.6667, 0.6667, 0.2308], ["N", 0.8333, 1.0, 0.2308], ["N", 0.6667, 0.1667, 0.2308], ["N", 0.8333, 0.5, 0.2308], ["N", 0.0, 0.8333, 0.2308], ["N", 1.0, 0.3333, 0.2308], ["H", 0.3333, 1.0, 0.2522], ["H", 0.1667, 0.1667, 0.2522], ["H", 0.3333, 0.5, 0.2522], ["H", 0.5, 0.8333, 0.2522], ["H", 0.6667, 0.6667, 0.2522], ["H", 0.6667, 0.1667, 0.2522], ["H", 0.8333, 0.5, 0.2522], ["H", 0.0, 0.8333, 0.2522], ["H", 1.0, 0.3333, 0.2522], ["Ge", 0.2539, 0.5677, 0.8664], ["O", 0.0019, 0.1432, 0.914], ["O", 0.8312, 0.7181, 0.6249], ["Ge", 0.9724, 0.5959, 0.8761], ["O", 0.3297, 0.311, 0.8139], ["O", 0.5865, 0.5372, 0.7096], ["O", 0.3412, 0.897, 0.7107], ["O", 0.1125, 0.7855, 0.6255], ["O", 0.4494, 0.2893, 0.8656], ["Sm", 0.2013, 0.1982, 0.6582], ["O", 0.3301, 0.656, 0.9598], ["O", 0.7702, 0.4851, 0.8023], ["Ge", 0.7498, 0.5694, 0.8314], ["Ge", 0.7798, 0.386, 0.6471], ["Ge", 0.9112, 0.9291, 0.6926], ["Ge", 0.0028, 0.1451, 0.9499], ["O", 0.2223, 0.9309, 0.7999], ["O", 0.6452, 0.2805, 0.6249], ["O", 0.9517, 0.982, 0.7299], ["Ge", 0.4916, 0.8055, 0.8313], ["Ge", 0.487, 0.8763, 0.7041], ["O", 0.7513, 0.1568, 0.8927], ["Ge", 0.6715, 0.5931, 0.6444], ["O", 0.9234, 0.5842, 0.9122], ["O", 0.183, 0.0723, 0.8795], ["O", 0.0104, 0.2622, 0.8652], ["O", 0.4751, 0.839, 0.6687], ["O", 0.8486, 0.8244, 0.9166], ["O", 0.278, 0.0425, 0.669], ["O", 0.5787, 0.5351, 0.8362], ["O", 0.04, 0.2369, 0.8066], ["O", 0.5302, 0.3649, 0.7588], ["O", 0.6403, 0.0309, 0.7129], ["Ge", 0.3373, 0.3263, 0.9502], ["O", 0.077, 0.5296, 0.864], ["O", 0.5753, 0.483, 0.6178], ["O", 0.8406, 0.7508, 0.8265], ["O", 0.9764, 0.3785, 0.9194], ["O", 0.1438, 0.3145, 0.6247], ["Ge", 0.1361, 0.1235, 0.7344], ["O", 0.4324, 0.0872, 0.7467], ["O", 0.3205, 0.6622, 0.835], ["O", 0.7929, 0.6753, 0.9616], ["O", 0.4929, 0.0528, 0.9633], ["O", 0.8164, 0.2896, 0.6708], ["O", 0.9924, 0.4517, 0.7802], ["O", 0.7526, 0.5133, 0.6628], ["Ge", 0.5341, 0.2157, 0.7717], ["O", 0.0472, 0.7707, 0.8643], ["Ge", 0.0504, 0.3387, 0.7083], ["Ge", 0.8854, 0.842, 0.759], ["Ge", 0.43, 0.0987, 0.6461], ["O", 0.4852, 0.9375, 0.8119], ["O", 0.4822, 0.7336, 0.7219], ["O", 0.2045, 0.8762, 0.9624], ["O", 0.2873, 0.6227, 0.901], ["O", 0.9645, 0.8193, 0.6758], ["Ge", 0.6223, 0.7027, 0.7199], ["O", 0.0926, 0.3649, 0.6721], ["O", 0.4543, 0.9874, 0.6247], ["O", 0.8106, 0.5136, 0.8596], ["Sm", 0.2198, 0.8701, 0.757], ["Ge", 0.7104, 0.7565, 0.9394], ["O", 0.2474, 0.6998, 0.7655], ["O", 0.4239, 0.1138, 0.9112], ["Ge", 0.3674, 0.0741, 0.7045], ["O", 0.4045, 0.2568, 0.7039], ["O", 0.1227, 0.4975, 0.7252], ["Ge", 0.5069, 0.7447, 0.6441], ["Sm", 0.5448, 0.0207, 0.8855], ["Ge", 0.006, 0.8408, 0.6402], ["Ge", 0.2002, 0.2932, 0.7915], ["O", 0.8563, 0.1632, 0.6256], ["O", 0.3283, 0.1739, 0.9621], ["O", 0.7093, 0.7322, 0.7515], ["O", 0.8748, 0.1736, 0.9631], ["O", 0.994, 0.7782, 0.7555], ["O", 0.244, 0.439, 0.771], ["O", 0.0503, 0.0046, 0.6255], ["Ge", 0.5557, 0.3776, 0.7225], ["O", 0.9505, 0.4455, 0.6284], ["O", 0.7346, 0.3548, 0.9569], ["O", 0.6059, 0.7766, 0.8107], ["O", 0.0089, 0.5729, 0.963], ["O", 0.7073, 0.2493, 0.7711], ["O", 0.181, 0.1564, 0.7689], ["Ge", 0.9233, 0.1936, 0.8339], ["O", 0.8854, 0.9445, 0.7863], ["O", 0.473, 0.4799, 0.9626], ["O", 0.4405, 0.8825, 0.9219], ["O", 0.7323, 0.8281, 0.6949], ["Ge", 0.7858, 0.8687, 0.8167], ["O", 0.1954, 0.0158, 0.7211], ["Ge", 0.1507, 0.5249, 0.762], ["O", 0.1617, 0.2658, 0.7145], ["Ge", 0.4112, 0.7085, 0.9277], ["O", 0.2, 0.874, 0.9116], ["O", 0.8272, 0.0118, 0.8383], ["O", 0.8805, 0.2339, 0.719], ["Ge", 0.9925, 0.3084, 0.6412], ["O", 0.5279, 0.1343, 0.6788], ["O", 0.8204, 0.2681, 0.8252], ["Ge", 0.1916, 0.9191, 0.8766], ["Ge", 0.3442, 0.2005, 0.8941], ["O", 0.6741, 0.8541, 0.9629], ["O", 0.3007, 0.438, 0.8626], ["O", 0.6903, 0.3389, 0.716], ["Ge", 0.4141, 0.3989, 0.8444], ["O", 0.5473, 0.8565, 0.8649], ["O", 0.3263, 0.3213, 0.9141], ["O", 0.6561, 0.8416, 0.624], ["O", 0.3485, 0.9759, 0.8561], ["Ge", 0.3733, 0.0037, 0.818], ["Ge", 0.3543, 0.9709, 0.9395], ["Ge", 0.7214, 0.2076, 0.7031], ["O", 0.5523, 0.6834, 0.9196], ["Ge", 0.9259, 0.2317, 0.8977], ["O", 0.3577, 0.1887, 0.6258], ["Ge", 0.8288, 0.366, 0.7954], ["Ge", 0.8925, 0.449, 0.939], ["O", 0.5531, 0.628, 0.6614], ["Sm", 0.9993, 0.7899, 0.9382], ["O", 0.1677, 0.3036, 0.9619], ["O", 0.0114, 0.001, 0.9629], ["O", 0.4816, 0.1792, 0.8069], ["O", 0.3553, 0.6481, 0.6249], ["O", 0.9943, 0.0836, 0.6754]]}, "structure_after_r2scan": {"lattice_angstrom": [[9.567, 5.524, 0.0], [-9.567, 5.524, 0.0], [0.0, 0.0, 47.783]], "sites_fractional": [["Ga", 0.9946, 0.4969, 0.5879], ["Ga", 0.1621, 0.828, 0.5882], ["Ga", 0.0035, 0.0016, 0.5877], ["Ga", 0.1654, 0.3326, 0.5866], ["Ga", 0.3366, 0.6649, 0.5878], ["Ga", 0.3343, 0.1661, 0.5873], ["Ga", 0.5027, 0.4974, 0.5848], ["Ga", 0.6648, 0.8361, 0.5861], ["Ga", 0.4948, 0.9983, 0.587], ["Ga", 0.6588, 0.3269, 0.5865], ["Ga", 0.8292, 0.671, 0.5851], ["Ga", 0.8321, 0.1632, 0.5879], ["N", 0.1648, 0.6613, 0.5754], ["N", 0.3259, 0.9959, 0.5739], ["N", 0.1682, 0.1676, 0.5741], ["N", 0.3336, 0.4966, 0.5737], ["N", 0.4967, 0.8341, 0.5731], ["N", 0.4972, 0.3275, 0.5719], ["N", 0.6647, 0.6696, 0.5723], ["N", 0.8367, 0.0001, 0.5741], ["N", 0.6657, 0.1624, 0.5737], ["N", 0.8293, 0.5001, 0.5754], ["N", 0.9989, 0.8332, 0.5733], ["N", 0.9981, 0.334, 0.5739], ["Ga", 0.1667, 0.6661, 0.5336], ["Ga", 0.3322, 0.9996, 0.5331], ["Ga", 0.1673, 0.1668, 0.5331], ["Ga", 0.3332, 0.4996, 0.5329], ["Ga", 0.4994, 0.8337, 0.5328], ["Ga", 0.4993, 0.3319, 0.532], ["Ga", 0.6664, 0.6675, 0.532], ["Ga", 0.8342, 0.0002, 0.5332], ["Ga", 0.6666, 0.1654, 0.533], ["Ga", 0.8328, 0.4998, 0.5332], ["Ga", 0.0005, 0.8341, 0.5328], ["Ga", 0.9996, 0.3333, 0.533], ["N", 0.0, 0.5, 0.5194], ["N", 0.1667, 0.8333, 0.5194], ["N", 0.0, 0.0, 0.5194], ["N", 0.1667, 0.3333, 0.5194], ["N", 0.3333, 0.6667, 0.5194], ["N", 0.3333, 0.1667, 0.5194], ["N", 0.5, 0.5, 0.5194], ["N", 0.6667, 0.8333, 0.5194], ["N", 0.5, 0.0, 0.5194], ["N", 0.6667, 0.3333, 0.5194], ["N", 0.8333, 0.6667, 0.5194], ["N", 0.8333, 0.1667, 0.5194], ["Ga", 0.0, 0.5, 0.4785], ["Ga", 0.1667, 0.8333, 0.4785], ["Ga", 0.0, 0.0, 0.4785], ["Ga", 0.1667, 0.3333, 0.4785], ["Ga", 0.3333, 0.6667, 0.4785], ["Ga", 0.3333, 0.1667, 0.4785], ["Ga", 0.5, 0.5, 0.4785], ["Ga", 0.6667, 0.8333, 0.4785], ["Ga", 0.5, 0.0, 0.4785], ["Ga", 0.6667, 0.3333, 0.4785], ["Ga", 0.8333, 0.6667, 0.4785], ["Ga", 0.8333, 0.1667, 0.4785], ["N", 0.1667, 0.6667, 0.4651], ["N", 0.3333, 1.0, 0.4651], ["N", 0.1667, 0.1667, 0.4651], ["N", 0.3333, 0.5, 0.4651], ["N", 0.5, 0.8333, 0.4651], ["N", 0.5, 0.3333, 0.4651], ["N", 0.6667, 0.6667, 0.4651], ["N", 0.8333, 1.0, 0.4651], ["N", 0.6667, 0.1667, 0.4651], ["N", 0.8333, 0.5, 0.4651], ["N", 0.0, 0.8333, 0.4651], ["N", 1.0, 0.3333, 0.4651], ["Ga", 0.1667, 0.6667, 0.4241], ["Ga", 0.3333, 1.0, 0.4241], ["Ga", 0.1667, 0.1667, 0.4241], ["Ga", 0.3333, 0.5, 0.4241], ["Ga", 0.5, 0.8333, 0.4241], ["Ga", 0.5, 0.3333, 0.4241], ["Ga", 0.6667, 0.6667, 0.4241], ["Ga", 0.8333, 1.0, 0.4241], ["Ga", 0.6667, 0.1667, 0.4241], ["Ga", 0.8333, 0.5, 0.4241], ["Ga", 0.0, 0.8333, 0.4241], ["Ga", 1.0, 0.3333, 0.4241], ["N", 0.0, 0.5, 0.4107], ["N", 0.1667, 0.8333, 0.4107], ["N", 0.0, 0.0, 0.4107], ["N", 0.1667, 0.3333, 0.4107], ["N", 0.3333, 0.6667, 0.4107], ["N", 0.3333, 0.1667, 0.4107], ["N", 0.5, 0.5, 0.4107], ["N", 0.6667, 0.8333, 0.4107], ["N", 0.5, 0.0, 0.4107], ["N", 0.6667, 0.3333, 0.4107], ["N", 0.8333, 0.6667, 0.4107], ["N", 0.8333, 0.1667, 0.4107], ["Ga", 0.0, 0.5, 0.3698], ["Ga", 0.1667, 0.8333, 0.3698], ["Ga", 0.0, 0.0, 0.3698], ["Ga", 0.1667, 0.3333, 0.3698], ["Ga", 0.3333, 0.6667, 0.3698], ["Ga", 0.3333, 0.1667, 0.3698], ["Ga", 0.5, 0.5, 0.3698], ["Ga", 0.6667, 0.8333, 0.3698], ["Ga", 0.5, 0.0, 0.3698], ["Ga", 0.6667, 0.3333, 0.3698], ["Ga", 0.8333, 0.6667, 0.3698], ["Ga", 0.8333, 0.1667, 0.3698], ["N", 0.1667, 0.6667, 0.3564], ["N", 0.3333, 1.0, 0.3564], ["N", 0.1667, 0.1667, 0.3564], ["N", 0.3333, 0.5, 0.3564], ["N", 0.5, 0.8333, 0.3564], ["N", 0.5, 0.3333, 0.3564], ["N", 0.6667, 0.6667, 0.3564], ["N", 0.8333, 1.0, 0.3564], ["N", 0.6667, 0.1667, 0.3564], ["N", 0.8333, 0.5, 0.3564], ["N", 0.0, 0.8333, 0.3564], ["N", 1.0, 0.3333, 0.3564], ["H", 0.3333, 1.0, 0.335], ["H", 0.1667, 0.1667, 0.335], ["H", 0.3333, 0.5, 0.335], ["H", 0.5, 0.8333, 0.335], ["H", 0.6667, 0.6667, 0.335], ["H", 0.6667, 0.1667, 0.335], ["H", 0.8333, 0.5, 0.335], ["H", 0.0, 0.8333, 0.335], ["H", 1.0, 0.3333, 0.335], ["Ga", 0.0043, 0.5126, 0.9998], ["Ga", 0.1775, 0.8394, 0.0008], ["Ga", 0.0031, 0.9983, 0.0019], ["Ga", 0.1657, 0.3339, 0.0022], ["Ga", 0.3384, 0.6689, 0.9982], ["Ga", 0.3373, 0.1659, 0.0011], ["Ga", 0.4993, 0.4978, 0.0008], ["Ga", 0.6683, 0.8372, 0.0006], ["Ga", 0.5018, 0.0052, 0.9997], ["Ga", 0.6787, 0.335, 0.9955], ["Ga", 0.8223, 0.6633, 0.0], ["Ga", 0.8366, 0.1666, 0.0007], ["N", 0.1742, 0.6716, 0.0132], ["N", 0.3365, 0.0035, 0.0153], ["N", 0.1689, 0.1679, 0.0146], ["N", 0.3328, 0.5007, 0.0135], ["N", 0.5007, 0.8371, 0.0128], ["N", 0.5098, 0.3339, 0.0122], ["N", 0.661, 0.6668, 0.0143], ["N", 0.837, 0.0006, 0.0145], ["N", 0.6721, 0.17, 0.0126], ["N", 0.8328, 0.5026, 0.013], ["N", 0.0004, 0.8283, 0.0122], ["N", 0.0021, 0.3415, 0.013], ["Ga", 0.1681, 0.6672, 0.054], ["Ga", 0.3339, 0.0005, 0.0551], ["Ga", 0.1672, 0.1668, 0.0549], ["Ga", 0.3335, 0.5009, 0.0543], ["Ga", 0.4996, 0.8338, 0.0537], ["Ga", 0.5027, 0.3334, 0.0534], ["Ga", 0.6658, 0.6668, 0.0546], ["Ga", 0.8334, 1.0, 0.0547], ["Ga", 0.667, 0.1678, 0.0536], ["Ga", 0.8322, 0.4994, 0.0537], ["Ga", 0.9999, 0.8319, 0.0539], ["Ga", 0.0001, 0.3348, 0.0541], ["N", 0.0, 0.5, 0.0677], ["N", 0.1667, 0.8333, 0.0677], ["N", 0.0, 0.0, 0.0677], ["N", 0.1667, 0.3333, 0.0677], ["N", 0.3333, 0.6667, 0.0677], ["N", 0.3333, 0.1667, 0.0677], ["N", 0.5, 0.5, 0.0677], ["N", 0.6667, 0.8333, 0.0677], ["N", 0.5, 0.0, 0.0677], ["N", 0.6667, 0.3333, 0.0677], ["N", 0.8333, 0.6667, 0.0677], ["N", 0.8333, 0.1667, 0.0677], ["Ga", 0.0, 0.5, 0.1087], ["Ga", 0.1667, 0.8333, 0.1087], ["Ga", 0.0, 0.0, 0.1087], ["Ga", 0.1667, 0.3333, 0.1087], ["Ga", 0.3333, 0.6667, 0.1087], ["Ga", 0.3333, 0.1667, 0.1087], ["Ga", 0.5, 0.5, 0.1087], ["Ga", 0.6667, 0.8333, 0.1087], ["Ga", 0.5, 0.0, 0.1087], ["Ga", 0.6667, 0.3333, 0.1087], ["Ga", 0.8333, 0.6667, 0.1087], ["Ga", 0.8333, 0.1667, 0.1087], ["N", 0.1667, 0.6667, 0.1221], ["N", 0.3333, 1.0, 0.1221], ["N", 0.1667, 0.1667, 0.1221], ["N", 0.3333, 0.5, 0.1221], ["N", 0.5, 0.8333, 0.1221], ["N", 0.5, 0.3333, 0.1221], ["N", 0.6667, 0.6667, 0.1221], ["N", 0.8333, 1.0, 0.1221], ["N", 0.6667, 0.1667, 0.1221], ["N", 0.8333, 0.5, 0.1221], ["N", 0.0, 0.8333, 0.1221], ["N", 1.0, 0.3333, 0.1221], ["Ga", 0.1667, 0.6667, 0.1631], ["Ga", 0.3333, 1.0, 0.1631], ["Ga", 0.1667, 0.1667, 0.1631], ["Ga", 0.3333, 0.5, 0.1631], ["Ga", 0.5, 0.8333, 0.1631], ["Ga", 0.5, 0.3333, 0.1631], ["Ga", 0.6667, 0.6667, 0.1631], ["Ga", 0.8333, 1.0, 0.1631], ["Ga", 0.6667, 0.1667, 0.1631], ["Ga", 0.8333, 0.5, 0.1631], ["Ga", 0.0, 0.8333, 0.1631], ["Ga", 1.0, 0.3333, 0.1631], ["N", 0.0, 0.5, 0.1765], ["N", 0.1667, 0.8333, 0.1765], ["N", 0.0, 0.0, 0.1765], ["N", 0.1667, 0.3333, 0.1765], ["N", 0.3333, 0.6667, 0.1765], ["N", 0.3333, 0.1667, 0.1765], ["N", 0.5, 0.5, 0.1765], ["N", 0.6667, 0.8333, 0.1765], ["N", 0.5, 0.0, 0.1765], ["N", 0.6667, 0.3333, 0.1765], ["N", 0.8333, 0.6667, 0.1765], ["N", 0.8333, 0.1667, 0.1765], ["Ga", 0.0, 0.5, 0.2174], ["Ga", 0.1667, 0.8333, 0.2174], ["Ga", 0.0, 0.0, 0.2174], ["Ga", 0.1667, 0.3333, 0.2174], ["Ga", 0.3333, 0.6667, 0.2174], ["Ga", 0.3333, 0.1667, 0.2174], ["Ga", 0.5, 0.5, 0.2174], ["Ga", 0.6667, 0.8333, 0.2174], ["Ga", 0.5, 0.0, 0.2174], ["Ga", 0.6667, 0.3333, 0.2174], ["Ga", 0.8333, 0.6667, 0.2174], ["Ga", 0.8333, 0.1667, 0.2174], ["N", 0.1667, 0.6667, 0.2308], ["N", 0.3333, 1.0, 0.2308], ["N", 0.1667, 0.1667, 0.2308], ["N", 0.3333, 0.5, 0.2308], ["N", 0.5, 0.8333, 0.2308], ["N", 0.5, 0.3333, 0.2308], ["N", 0.6667, 0.6667, 0.2308], ["N", 0.8333, 1.0, 0.2308], ["N", 0.6667, 0.1667, 0.2308], ["N", 0.8333, 0.5, 0.2308], ["N", 0.0, 0.8333, 0.2308], ["N", 1.0, 0.3333, 0.2308], ["H", 0.3333, 1.0, 0.2522], ["H", 0.1667, 0.1667, 0.2522], ["H", 0.3333, 0.5, 0.2522], ["H", 0.5, 0.8333, 0.2522], ["H", 0.6667, 0.6667, 0.2522], ["H", 0.6667, 0.1667, 0.2522], ["H", 0.8333, 0.5, 0.2522], ["H", 0.0, 0.8333, 0.2522], ["H", 1.0, 0.3333, 0.2522], ["Ge", 0.2482, 0.5648, 0.8672], ["O", 0.992, 0.1332, 0.9136], ["O", 0.8301, 0.7124, 0.6249], ["Ge", 0.9621, 0.5818, 0.8758], ["O", 0.299, 0.2812, 0.8185], ["O", 0.5716, 0.5274, 0.7087], ["O", 0.3361, 0.8882, 0.7104], ["O", 0.1133, 0.786, 0.6257], ["O", 0.4416, 0.2802, 0.8671], ["Sm", 0.2062, 0.2034, 0.6609], ["O", 0.3263, 0.658, 0.96], ["O", 0.7632, 0.4712, 0.8019], ["Ge", 0.738, 0.5533, 0.8308], ["Ge", 0.7798, 0.3879, 0.6471], ["Ge", 0.9073, 0.9221, 0.6932], ["Ge", 0.9958, 0.1409, 0.9496], ["O", 0.2106, 0.9194, 0.8006], ["O", 0.6484, 0.2853, 0.6243], ["O", 0.944, 0.9716, 0.731], ["Ge", 0.4795, 0.7966, 0.8311], ["Ge", 0.4847, 0.8723, 0.704], ["O", 0.7636, 0.1767, 0.8887], ["Ge", 0.6695, 0.5926, 0.6445], ["O", 0.9109, 0.5663, 0.9116], ["O", 0.174, 0.0566, 0.8814], ["O", 0.0168, 0.2512, 0.8634], ["O", 0.4769, 0.8418, 0.6685], ["O", 0.8374, 0.8137, 0.916], ["O", 0.2729, 0.0287, 0.6693], ["O", 0.5646, 0.5128, 0.8337], ["O", 0.0177, 0.2122, 0.8042], ["O", 0.5223, 0.3581, 0.7579], ["O", 0.6356, 0.0271, 0.7134], ["Ge", 0.3302, 0.3211, 0.9507], ["O", 0.0663, 0.5129, 0.865], ["O", 0.5611, 0.4806, 0.6194], ["O", 0.8267, 0.7353, 0.827], ["O", 0.9831, 0.3728, 0.9205], ["O", 0.1439, 0.3176, 0.6255], ["Ge", 0.1271, 0.1131, 0.7352], ["O", 0.4267, 0.0827, 0.7453], ["O", 0.3066, 0.6569, 0.8354], ["O", 0.7824, 0.6641, 0.9618], ["O", 0.4918, 0.0486, 0.9637], ["O", 0.8132, 0.2887, 0.6707], ["O", 0.9866, 0.4405, 0.781], ["O", 0.7465, 0.51, 0.6633], ["Ge", 0.5277, 0.2099, 0.7708], ["O", 0.0398, 0.7584, 0.865], ["Ge", 0.0442, 0.3332, 0.7095], ["Ge", 0.8719, 0.8281, 0.7593], ["Ge", 0.4239, 0.0874, 0.6465], ["O", 0.4777, 0.9316, 0.8118], ["O", 0.4753, 0.7279, 0.7218], ["O", 0.2053, 0.8736, 0.9624], ["O", 0.2784, 0.6231, 0.9015], ["O", 0.9597, 0.8128, 0.676], ["Ge", 0.6129, 0.6937, 0.7198], ["O", 0.088, 0.3607, 0.6733], ["O", 0.4577, 0.9847, 0.6247], ["O", 0.8005, 0.5008, 0.8592], ["Sm", 0.2085, 0.8521, 0.7572], ["Ge", 0.7016, 0.7454, 0.9394], ["O", 0.2469, 0.6864, 0.7687], ["O", 0.4188, 0.1082, 0.9125], ["Ge", 0.3607, 0.0652, 0.705], ["O", 0.3966, 0.2493, 0.7027], ["O", 0.1234, 0.4906, 0.727], ["Ge", 0.5101, 0.7488, 0.6439], ["Sm", 0.5502, 0.0258, 0.8847], ["Ge", 0.0046, 0.8383, 0.6404], ["Ge", 0.1862, 0.2733, 0.7929], ["O", 0.8565, 0.1636, 0.626], ["O", 0.3246, 0.1711, 0.9628], ["O", 0.6968, 0.7157, 0.7516], ["O", 0.8684, 0.1693, 0.9632], ["O", 0.979, 0.7623, 0.7557], ["O", 0.2391, 0.4253, 0.7739], ["O", 0.0458, 0.001, 0.626], ["Ge", 0.548, 0.3705, 0.7215], ["O", 0.952, 0.4477, 0.629], ["O", 0.7329, 0.3472, 0.957], ["O", 0.5926, 0.7635, 0.811], ["O", 0.0047, 0.5669, 0.9626], ["O", 0.6983, 0.2365, 0.771], ["O", 0.1777, 0.1441, 0.7696], ["Ge", 0.9144, 0.1788, 0.8337], ["O", 0.8709, 0.9288, 0.7867], ["O", 0.466, 0.4757, 0.9628], ["O", 0.4485, 0.882, 0.9222], ["O", 0.7289, 0.8242, 0.6964], ["Ge", 0.7723, 0.8536, 0.8173], ["O", 0.1865, 0.0086, 0.7204], ["Ge", 0.1486, 0.5124, 0.764], ["O", 0.1531, 0.2578, 0.7162], ["Ge", 0.4071, 0.7041, 0.9278], ["O", 0.2036, 0.8596, 0.911], ["O", 0.8168, 0.9973, 0.8391], ["O", 0.8732, 0.2322, 0.7195], ["Ge", 0.991, 0.3087, 0.6419], ["O", 0.5246, 0.1297, 0.6789], ["O", 0.8118, 0.2544, 0.8253], ["Ge", 0.1875, 0.9061, 0.8768], ["Ge", 0.3345, 0.189, 0.8953], ["O", 0.6686, 0.8461, 0.9627], ["O", 0.3075, 0.4444, 0.8649], ["O", 0.6838, 0.3338, 0.7158], ["Ge", 0.4028, 0.3866, 0.8458], ["O", 0.537, 0.8458, 0.8647], ["O", 0.3141, 0.3099, 0.9146], ["O", 0.6591, 0.8448, 0.6239], ["O", 0.3425, 0.971, 0.8557], ["Ge", 0.3645, 0.997, 0.8177], ["Ge", 0.3553, 0.9631, 0.9396], ["Ge", 0.7149, 0.2027, 0.7025], ["O", 0.5427, 0.6715, 0.9197], ["Ge", 0.9344, 0.2351, 0.8961], ["O", 0.3573, 0.182, 0.6265], ["Ge", 0.8212, 0.3518, 0.7953], ["Ge", 0.8904, 0.4383, 0.939], ["O", 0.5594, 0.637, 0.662], ["Sm", 0.9944, 0.7795, 0.9377], ["O", 0.161, 0.2994, 0.962], ["O", 0.0063, 0.9981, 0.9627], ["O", 0.47, 0.1716, 0.8057], ["O", 0.3581, 0.649, 0.625], ["O", 0.9899, 0.0783, 0.6768]]}, "definitions": "The barrier for holes is the channel's valence edge less the insulator's, and that for electrons is the insulator's conduction edge less the channel's. By our own rule, the glass's valence edge passes over one filled level for every 20 anions, which in oxides usually puts it 0.2 to 0.7 eV under the highest, and with nitrogen can put it further. Its conduction edge passes over up to as many empty levels that are spread over fewer than ten atoms.", "run_times": ["r²SCAN and HSE06 on the channel's crystal in our DFT code (4 atoms): 11 s on 16 vCPUs (Intel Xeon).", "melt, quench and vibrations of the glass with PET-MAD, 6 runs (112 atoms): 1,906 to 2,384 s each on 4 vCPUs (AMD EPYC).", "r²SCAN relaxation of the glass in our DFT code, 6 runs (112 atoms): 360 to 1,316 s each on 16 vCPUs (Intel Xeon).", "levels of the glass in our DFT code, once with HSE06 and twice with dielectric-dependent PBE0, 6 runs (112 atoms): 482 to 1,051 s each on 16 vCPUs (AMD EPYC, Intel Xeon).", "melt and quench of the insulator on the channel with PET-MAD, 10 runs (295 atoms): 1,240 to 2,036 s each on 16 vCPUs (AMD EPYC).", "r²SCAN relaxation of the stack in our DFT code, 10 runs (385 atoms): 496 to 1,455 s each on 16 vCPUs (Intel Xeon)."]}